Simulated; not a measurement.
{"formula": "Ag5AuF6", "space_group": "C2/m", "property": "electric field gradients and quadrupole couplings", "method": {"name": "r²SCAN", "program": "dft", "known_error": "These runs use's own PAW data, which differ from the ground state's."}, "notes": ["The gradients are for atoms at rest. Vzz is the tensor's principal value of largest size. A coupling is the size of eQVzz/h, for the isotope's tabulated quadrupole moment Q (Stone, IAEA, INDC(NDS)-0833, 2021). A site's number counts its element's sites in the structure's order.", "Spin–orbit coupling is left out, which can move the gradients at and beside Au. In our tests it moved some heavy elements' by next to nothing, and Bi's in Bi₂Se₃ by over half.", "The remaining notes are on the crystal's structure and ground state.", "r²SCAN puts Cu's and Ag's filled d levels too high, so such a compound's gap is typically 1 to 2 eV too narrow, and can close."], "caution": "Some of these results are doubtful; see the notes after them.", "structure": {"cell": {"a": 6.181, "b": 10.077, "c": 5.788, "beta": 95.71}, "sites": [["Ag", "2a", 0, 0, 0], ["Ag", "4g", 0, 0.3627, 0], ["Ag", "4h", 0, 0.2139, 0.5], ["Au", "2d", 0, 0.5, 0.5], ["F", "4i", 0.2139, 0, 0.6352], ["F", "8j", 0.1969, 0.1761, 0.194]], "relaxed_in": "r²SCAN", "starting_structure": "a calculated one from the Alexandria database"}, "values": {"sites": {"Ag1": {"Vzz_1e21_V_per_m2": 10.0, "asymmetry": 0.18}, "Ag2": {"Vzz_1e21_V_per_m2": -7.22, "asymmetry": 0.08}, "Ag3": {"Vzz_1e21_V_per_m2": -8.21, "asymmetry": 0.16}, "Au": {"Vzz_1e21_V_per_m2": -14.0, "asymmetry": 0.23, "Vzz_axis": "towards a neighbouring F", "isotope": "197Au", "quadrupole_coupling_size_MHz": 186, "highest_NQR_line_MHz": 93.7}, "F1": {"Vzz_1e21_V_per_m2": 15.5, "asymmetry": 0.06}, "F2": {"Vzz_1e21_V_per_m2": 5.38, "asymmetry": 0.8}}}, "ground_state": {"method": "r²SCAN", "program": "dft", "energy_above_hull_meV_per_atom": 44, "magnetic_order": "none"}, "notes_on_the_results": {"notes": ["By Löwdin's projections in the DFT code, Au's d orbitals hold 9.47 electrons, and dxy + dx²−y² − (dxz + dyz)/2 − dz² is +0.45, with z along the axis of Vzz. These counts move charge from anions to cations, so they compare only between sites with like neighbours, and to about 0.03 electron. A positive imbalance makes Vzz more positive, but uneven p orbitals, which aren't counted, often outweigh it.", "The gradient at Au is less sure than the known error says. Those of linear gold(I) were 11 to 38% too small, and those of square-planar gold(III) up to 1.9 mm/s off, most of all where the measured one is near zero.", "Where the asymmetry is near 1, Vzz's sign and axis say little."]}, "run_times": {"this_property": ["r²SCAN single point with electric field gradients (12 atoms, 240 k-points): 45 s on 4 vCPUs (Intel Xeon).", "r²SCAN single point (12 atoms, 240 k-points): 28 s on 4 vCPUs (AMD EPYC).", "Together these used 4.9 vCPU-minutes."]}}